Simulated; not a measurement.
{"formula": "ZrGeO4", "space_group": "I4_1/a", "property": "the elastic constants, and the bulk, shear and Young's moduli", "method": {"name": "small strains, starting from the crystal as relaxed in vdW-DF2", "program": "VASP 6.6.1", "run_in": "vdW-DF2", "as_run": ["VASP strained the relaxed crystal, in vdW-DF2."], "in_general": "The cell is strained slightly along each independent direction, its atoms are relaxed, and the elastic constants are read from the stresses, in the ground state's own method and magnetic order. The moduli are Hill's means for a dense polycrystal at 0 K. They say how a perfect crystal gives at first, and nothing of when it yields or breaks. Our DFT code, VASP or ABINIT gives the forces and stresses, and our own scripts fit the constants to them. Outside our DFT code they also relax the atoms, and they correct VASP's stress for its cutoff."}, "notes": ["VASP strained the relaxed crystal, in vdW-DF2."], "values": {"bulk_modulus_in_GPa": 183, "shear_modulus_in_GPa": 81, "Young's_modulus_in_GPa": 211}, "structure": {"origin_choice": 2, "cell": {"a": 4.992, "c": 10.912}, "sites": [["Zr", "4a", 0, 0.25, 0.125], ["Ge", "4b", 0, 0.25, 0.625], ["O", "16f", 0.174, 0.0192, 0.2944]], "relaxed_in": "vdW-DF2", "starting_structure": "a measured one from the Crystallography Open Database"}, "notes_on_the_results": {"notes": ["Elastic constants in GPa (atoms relaxed under strains of about 1%, x along a and y in the plane of a and b): C₁₁ = 349, C₁₂ = 145, C₁₃ = 111, C₃₃ = 246, C₄₄ = 63.1, C₆₆ = 97.5, C₁₆ = 15.4.", "A polycrystal, by Hill's mean: bulk modulus 183 GPa, shear modulus 80.8 GPa, Young's modulus 211 GPa, Poisson's ratio 0.31."]}, "run_times": {"this_calculation": ["The learned potential PET-OMat, finite-difference Hessian to precondition DFT's relaxation, 5 runs (12 atoms): 9 to 12 s each on 4 vCPUs (AMD EPYC), summing to 52 s.", "VASP, vdW-DF2 relaxation in a fixed cell for the elastic constants, 5 runs (12 atoms, 128 k-points): from 73 s (2 steps) to 7.9 min (4 steps) on 16 vCPUs, summing to 24 min.", "Together these used 6.4 vCPU-hours."]}}